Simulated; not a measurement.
{"formula": "LuPtBi", "space_group": "F-43m", "property": "relaxed structure and ground state", "method": {"name": "BLYP", "program": "dft", "in_general": "The crystal is relaxed with density functional theory in a plane-wave PAW code, using BLYP, a GGA functional, with spin. DFT starts from a learned potential's guess (PET-MAD or PET-OMat) where that lies near the starting structure, and from the starting structure too where the guess goes far. A few collinear magnetic orders are tried wherever a moment survives, and the relaxation keeps the starting symmetry unless such an order lowers it. All this is at 0 K, for perfectly ordered crystals, without zero-point energy, spin–orbit coupling, a Hubbard U or long-range dispersion forces."}, "structure": {"cell": {"a": 6.799}, "sites": [["Lu", "4a", 0, 0, 0], ["Pt", "4c", 0.25, 0.25, 0.25], ["Bi", "4b", 0.5, 0.5, 0.5]], "relaxed_in": "BLYP", "starting_structure": "a calculated one from the Materials Project", "before_relaxation": {"space_group": "F-43m", "cell": {"a": 6.612}, "sites": [["Lu", "4a", 0, 0, 0], ["Pt", "4c", 0.25, 0.25, 0.25], ["Bi", "4b", 0.5, 0.5, 0.5]]}}, "values": {"volume_Å3_per_atom": 26.19, "density_g_per_cm3": 12.24, "formation_energy_eV_per_atom": -1.009, "band_gap_eV": 0.0, "magnetic_order": "none"}, "notes_on_the_results": {"notes": ["Relaxed LuPtBi: space group F-43m, 3 atoms in the primitive cell, 26.19 Å³ per atom, 12.24 g/cm³", "Neighbours: Lu has 4 Pt at 2.94 Å and 6 Bi at 3.40 Å. Pt has 4 Lu at 2.94 Å and 4 Bi at 2.94 Å. Bi has 4 Pt at 2.94 Å and 6 Lu at 3.40 Å.", "Formation energy: −1.009 eV per atom, from hcp Lu (space group P6_3/mmc), fcc Pt (space group Fm-3m) and rhombohedral Bi (space group R-3m).", "Magnetism: no moments. No lower state came from starting with parallel spins.", "Band gap (BLYP): none, as the valence and conduction bands overlap, by at least 0.33 eV. The density of states at the Fermi level, averaged over about 0.1 eV, is 0.08 per eV per atom."]}, "run_times": {"this_calculation": ["BLYP single point, 4 runs (3 atoms): from 4 s (432 k-points, light settings) to 6 s (432 k-points, spin-polarised, light settings) on 4 vCPUs (AMD EPYC), summing to 21 s.", "BLYP relaxation, 2 runs (3 atoms): 6 s (8×8×8 k-mesh, 4 steps) and 9 s (14×14×14 k-mesh, 3 steps) on 4 vCPUs (AMD EPYC).", "BLYP single point with band energies, 4 runs (3 atoms, 8×8×8 k-mesh): from 4 s (bands at 9 k-points) to 14 s (bands at 299 k-points) on 4 vCPUs (AMD EPYC), summing to 31 s.", "Together these used 4.5 vCPU-minutes."]}}